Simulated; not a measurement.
{"formula": "Nb2Sn", "space_group": "I4/mmm", "property": "phonon-limited electrical resistivity", "method": {"name": "Harmonic phonons and their coupling to the electrons by linear response in r²SCAN, without spin–orbit coupling, and then the Boltzmann equation, whose result our own script scales to the converged plasma energy", "program": "dft", "known_error": "In our tests it gave 0.35 to 1.6 times the measured resistivities of 37 compounds, and typically 0.85 times."}, "notes": ["The mesh of phonons stands for a supercell 14 Å wide. The electrons' smearing of 0.4 eV, with which the phonons were calculated, can hide a weak charge-density wave. For the sums over the Fermi surface, the phonons and their coupling were interpolated onto a much denser mesh.", "The resistivity that is given without an axis is the inverse of the conductivity's mean over directions, the mean free path is a mean too, and the plasma energy a root mean square.", "In our tests on 20 superconductors, λ in r²SCAN was typically 1.5 times the value inferred from experiment."], "caution": "Some of these results are doubtful; see the notes after them.", "values": {"resistivity_300K_microohm_cm": 23, "resistivity_by_axis_300K_microohm_cm": {"a": 25, "c": 20}, "resistivity_rise_300K_percent_per_K": 0.37, "resistivity_77K_microohm_cm": 3.1, "resistivity_of_8nm_wire_along_best_of_three_axes_300K_microohm_cm": 33, "current_weighted_mean_free_path_300K_nm": 8.3, "drude_lifetime_300K_fs": 14, "electronic_thermal_conductivity_by_wiedemann_franz_300K_W_per_m_K": 32, "plasma_energy_eV": 4.0, "plasma_energy_by_axis_eV": {"a": 3.8, "c": 4.3}, "root_mean_square_fermi_speed_1e6_m_per_s": 0.52, "states_of_both_spins_at_fermi_level_per_eV_per_atom": 0.42, "electron_phonon_coupling_lambda": 0.29, "transport_electron_phonon_coupling": 0.33, "phonon_energy_below_which_half_of_the_transport_coupling_lies_meV": 21, "phonon_energy_below_which_half_of_the_resistivity_at_77K_lies_meV": 18}, "structure": {"cell": {"a": 3.551, "c": 9.108}, "sites": [["Nb", "4e", 0, 0, 0.3263], ["Sn", "2a", 0, 0, 0]], "relaxed_in": "r²SCAN", "starting_structure": "a calculated one from the Alexandria database"}, "ground_state": {"method": "r²SCAN", "program": "dft", "energy_above_hull_meV_per_atom": 16, "magnetic_order": "none"}, "notes_on_the_results": {"notes": ["In μΩ cm, the resistivity is 1207 times the transport coupling, λ_tr, over the square of the plasma energy in eV, times 0.95 for how fully 300 K excites the phonons, and times 0.95 for the rest: the current favours the states that scatter least, and the bands change within kT of the Fermi level. The rise with temperature and the value at 77 K are by Ziman's formula, which at 77 K lay 10 to 80% above the full Boltzmann equation in our tests.", "The wire is a square one along c, the best of three directions at right angles, whose walls scatter every electron diffusely. Wires in other directions may differ: in our two tests on cubic metals, they gave up to 7% more in NiAl, and about twice as much in ReO₃.", "The mean free path isn't scaled to the converged plasma energy, and its convergence with the mesh for the Fermi surface wasn't checked. With an eighth of the points on the mesh for the Fermi surface, the resistivity comes out within 1%, and the wire's differs by 1%. The full mesh's density of states is within 3% of the converged one. The phonons' own mesh wasn't refined. At q = (0.5, 0, 0.5) in the reciprocal axes of the cell that is given, where a distortion would double the primitive cell, the phonons are merely interpolated, so an instability there could be missed."]}, "run_times": {"this_property": ["r²SCAN single point (3 atoms, 147 k-points): 6 s on 4 vCPUs (Intel Xeon Platinum 8488C).", "r²SCAN relaxation, 2 runs (3 atoms, 4 steps): 9 s (800 k-points) and 28 s (4,000 k-points) on 4 vCPUs (Intel Xeon).", "r²SCAN DFPT electron–phonon coupling with its ground state, Boltzmann resistivity and Eliashberg equations (3 atoms, 864 k-points, 32-point q-mesh, 16,384-point fine k- and q-mesh): 26 min on 16 vCPUs (Intel Xeon).", "Together these used 7.1 vCPU-hours."]}}